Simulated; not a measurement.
{"formula": "CsK2CuF6", "space_group": "P2_1/c", "property": "orbital make-up of the electronic states", "method": {"name": "r²SCAN, with Löwdin's projections of the states", "program": "our DFT code", "known_error": "In our tests on 61 crystals, our DFT code and VASP agreed within 0.05 eV on a centre and 1 point on a share nine times in ten, but another choice of orbitals often changes a share by 10 to 60% of itself, and typically moves a centre by 0.1 eV, or by 0.3 for an early metal's d and 0.7 for a metal's p."}, "notes": ["Our DFT code projects the states on free atoms' orbitals, made orthogonal by Löwdin's method, and our own script averages over energy, so counts and shares are approximate.", "A shell's centre is the mean energy of the middle 80% of its filled states, over all its element's atoms, and its marks are the means around their 10% and 90% points. Its count includes its share of the bonds, so a formally empty shell has one too.", "What a shell has below the lowest energy that is counted, as in the 2s bands of N, O and F, is left out, so its count can be short.", "Energies are from the valence-band top, and states are counted down to −12 eV, or −17 for Cs 5p and K 3p. A shell may have gaps between its marks, so its centre is a mean and needn't be a level. Weight in a distant band can pull a mark far out, and the centre too.", "The shares of the highest filled and the lowest empty state are means over any states that are degenerate with them. Those within 0.3 eV can differ, since a flatter band nearby can outweigh that state.", "The rest of the states lies in shells that aren't named, such as most elements' outer s, or in no orbital, as between the atoms. Most metals' empty p shells aren't projected on, so their neighbours' counts and shares take in part of that weight.", "The empty d shell of Cs isn't projected on, so the other atoms' shares take in part of that weight.", "These states are calculated without spin–orbit coupling, which would split Cs 5p.", "The remaining notes are on the crystal's structure and ground state.", "r²SCAN can choose the wrong magnetic order, or give one to a crystal that really has none."], "caution": "The crystal's structure or ground state is in some doubt; see the notes after the results.", "values": {"filled_shells": {"Cs 5p": {"electrons_per_atom": 5.9, "centre_eV": -5.47, "lower_mark_eV": -5.7, "upper_mark_eV": -4.2}, "K 3p": {"electrons_per_atom": 6.0, "centre_eV": -10.22, "lower_mark_eV": -10.3, "upper_mark_eV": -10.1}, "Cu 3d": {"electrons_per_atom": 8.7, "centre_eV": -2.96, "lower_mark_eV": -4.9, "upper_mark_eV": -0.6}, "F 2p": {"electrons_per_atom": 5.7, "centre_eV": -1.59, "lower_mark_eV": -3.6, "upper_mark_eV": -0.6}}, "shares_within_0.3_eV_of_the_valence_band_top_percent": {"F 2p": 70, "Cu 3d": 27, "the rest": 3}, "shares_within_0.3_eV_of_the_conduction_band_bottom_percent": {"Cu 3d": 57, "F 2p": 40, "the rest": 3}, "shares_of_the_highest_filled_state_percent": {"F 2p": 69, "Cu 3d": 27, "the rest": 4}, "shares_of_the_lowest_empty_state_percent": {"Cu 3d": 57, "F 2p": 40, "the rest": 3}}, "structure": {"cell": {"a": 6.165, "b": 6.739, "c": 10.456, "beta": 124.89}, "sites": [["Cs", "2a", 0, 0, 0], ["K", "4e", 0.2211, 0.0216, 0.7283], ["Cu", "2d", 0.5, 0, 0.5], ["F", "4e", 0.2295, 0.1519, 0.486], ["F", "4e", 0.2403, 0.6959, 0.87], ["F", "4e", 0.4437, 0.1318, 0.3224]], "relaxed_in": "r²SCAN", "starting_structure": "a calculated one from the Alexandria database"}, "ground_state": {"method": "r²SCAN", "program": "our DFT code", "energy_above_hull_meV_per_atom": 48, "magnetic_order": "antiferromagnetic"}, "notes_on_the_results": {"notes": ["The highest energy at which Cs 5p holds most of the states is −5.35 eV, and the next band begins 0.25 eV above that. The highest energy at which K 3p holds most of the states is −10.10 eV, and the next band begins 4.25 eV above that.", "The remaining notes are on the crystal's structure and ground state.", "Without a U, the gap in r²SCAN of a compound with moments on an open d shell can be several times too narrow."]}, "run_times": {"this_property": ["Our DFT code, r²SCAN single point with density of states (40 atoms, 36 k-points, 324-point k-mesh for the density of states, spin-polarised): 7.0 min on 16 vCPUs (Intel Xeon)."]}}